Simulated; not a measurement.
{"formula": "La2GeS5", "space_group": "P2_1/c", "property": "Bader charges", "method": {"name": "r²SCAN+rVV10, with Bader's analysis of the density", "program": "our DFT code", "known_error": "In our tests on over 100 crystals, our DFT code's and VASP's mean charges of an element differed by 0.01 e in the median, and by about 0.3 e at most, in perchlorates, where our DFT code's match a calculation with all the electrons."}, "notes": ["Sites are numbered by element in the order of the structure's list, and are given only where an element's atoms differ by 0.05 e or more.", "A Bader charge is not an oxidation state: in a salt it's usually smaller, and in an alloy it also counts how the atoms share the space.", "Our own script averages the atoms' charges, and gives any maximum of the density on a bond between two like atoms of a non-metal or metalloid to those atoms.", "The remaining notes are on the crystal's structure and ground state.", "A crystal with this formula and space group has been made, but this one began from another, predicted structure, and needn't have the same arrangement of atoms.", "The gap in r²SCAN+rVV10 is typically 20 to 30% too narrow, by our tests."], "caution": "The crystal's structure or ground state is in some doubt; see the notes after the results.", "values": {"mean_charges_e": {"La": 1.97, "Ge": 1.44, "S": -1.07}, "charges_of_unlike_sites_e": {"S1": -1.06, "S2": -1.26, "S3": -1.08, "S4": -0.97, "S5": -1.0}, "mean_basin_volumes_Å3": {"La": 21.3, "Ge": 13.1, "S": 29.8}}, "structure": {"cell": {"a": 11.561, "b": 8.664, "c": 8.617, "beta": 108.38}, "sites": [["La", "4e", 0.0271, 0.127, 0.2329], ["La", "4e", 0.3736, 0.1352, 0.0502], ["Ge", "4e", 0.3062, 0.5854, 0.0271], ["S", "4e", 0.111, 0.616, 1.0038], ["S", "4e", 0.111, 0.119, 0.944], ["S", "4e", 0.2921, 0.0947, 0.3333], ["S", "4e", 0.3707, 0.7021, 0.4476], ["S", "4e", 0.4206, 0.0593, 0.7327]], "relaxed_in": "r²SCAN+rVV10", "starting_structure": "a calculated one from the Alexandria database"}, "ground_state": {"method": "r²SCAN+rVV10", "program": "our DFT code", "energy_above_hull_meV_per_atom": 64, "magnetic_order": "none"}, "notes_on_the_results": {"notes": ["The remaining notes are on the crystal's structure and ground state.", "The crystal lies 64 meV per atom above another structure of this formula, a measured one (COD 2107098) in space group P2_1/c too but with its atoms arranged differently."]}, "run_times": {"this_property": ["Our DFT code, r²SCAN+rVV10 single point with Bader charges (32 atoms, 54 k-points): 36 s on 16 vCPUs (AMD EPYC)."]}}